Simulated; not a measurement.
{"formula": "GdCuAs2", "space_group": "P4/nmm", "property": "magnetic moments under pressure", "method": {"name": "r²SCAN, from cells of slightly less and more volume with the shape and atoms relaxed, at 0 K", "program": "dft", "known_error": "In our tests of r²SCAN on three strongly magnetic metals, the net moment's fall with pressure was within 12% of the measured one in two of them, but three times too small in YFe₂, and in 29 crystals whose d ln m/d ln V was 1 or more, another meta-GGA found no magnetic order in half, and typically differed by a factor of two in the rest."}, "notes": ["The remaining notes are on the crystal's structure and ground state.", "r²SCAN can choose the wrong magnetic order in a metal."], "caution": "Some of these results are doubtful; see the notes after them.", "values": {"log_moment_slope_with_log_volume": 0.02, "hydrostatic_bulk_modulus_GPa": 94.7}, "structure": {"origin_choice": 2, "cell": {"a": 3.904, "c": 9.984}, "sites": [["Gd", "2c", 0.25, 0.25, 0.2632], ["Cu", "2a", 0.75, 0.25, 0], ["As", "2b", 0.75, 0.25, 0.5], ["As", "2c", 0.25, 0.25, 0.8455]], "relaxed_in": "r²SCAN", "starting_structure": "a calculated one from the Materials Project"}, "ground_state": {"method": "r²SCAN", "program": "dft", "energy_above_hull_meV_per_atom": 0, "magnetic_order": "antiferromagnetic"}, "notes_on_the_results": {"notes": ["With 2% less and more volume (steps of 0.02 in ln V), and the shape and atoms relaxed, in the same magnetic order, the pressure changes by +1.97 and −1.81 GPa, which is a bulk modulus of 94.7 GPa. Each 1% of volume changes a by 0.30% and c by 0.41%.", "The integral of the spin density's size, which is 1.82 μB per atom, changes by −0.05% when squeezed and by +0.05% when stretched, so d ln m/d ln V is 0.02.", "Its elastic constants didn't settle whether the structure is mechanically stable, and these results are for it with its symmetry kept."]}, "run_times": {"this_property": ["r²SCAN relaxation in a fixed cell, 5 runs (16 atoms, 324 k-points, spin-polarised): from 21 s (1 step) to 54 s (2 steps) on 16 vCPUs, summing to 2.9 min."]}}